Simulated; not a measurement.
{"formula": "AgBi2", "space_group": "C2/m", "property": "plasma frequency and Fermi velocity", "method": {"name": "r²SCAN+rVV10", "program": "The DFT code and BoltzTraP2 26.3.1", "known_error": "In our tests on 28 metals, its plasma frequencies missed the measured ones by 13% in the median and were mostly too high, most of all in the magnets Fe and FeSn, at 1.7 and 2.6 times the measured."}, "notes": ["BoltzTraP2 interpolated the bands from 682 irreducible k-points. The sums over the Fermi surface are at 300 K, without spin–orbit coupling. The plasma frequency is Drude's, unscreened. All electrons are taken to have one mean free path λ, which isn't calculated. Correlations that make electrons heavier are left out."], "values": {"plasma_frequency_eV": 7.94, "rms_fermi_velocity_1e5_m_per_s": 12.8, "resistivity_times_mean_free_path_1e-16_ohm_m2": 10.4, "lowest_plasma_frequency_eV": 7.2, "highest_plasma_frequency_eV": 8.69, "resistivity_times_mean_free_path_along_best_axis_1e-16_ohm_m2": 8.99, "resistivity_times_mean_free_path_along_worst_axis_1e-16_ohm_m2": 12.0}, "structure": {"cell": {"a": 4.819, "b": 4.653, "c": 7.5, "beta": 104.14}, "sites": [["Ag", "2a", 0, 0, 0], ["Bi", "4i", 0.4521, 0, 0.7102]], "relaxed_in": "r²SCAN+rVV10", "starting_structure": "a calculated one from the Alexandria database"}, "ground_state": {"method": "r²SCAN+rVV10", "program": "dft", "energy_above_hull_meV_per_atom": 132, "magnetic_order": "none"}, "notes_on_the_results": {"notes": ["The plasma frequency is 8.69 eV at 14° from [10−1], 7.86 along b and 7.20 at 12° from [101], with a root mean square of 7.94. On their own k-mesh, these sums have 0.40 states per eV and atom at the Fermi level.", "The resistivity times λ is 8.99 × 10⁻¹⁶ Ω m² at 17° from [10−1], 10.7 along b and 12.0 at 8° from [101], with a harmonic mean of 10.4."]}, "run_times": {"this_property": ["r²SCAN+rVV10 single point with band energies, 2 runs (3 atoms, 576 k-points): 13 s (bands at 267 k-points) and 19 s (bands at 320 k-points) on 4 vCPUs (AMD EPYC).", "r²SCAN+rVV10 single point with band energies (3 atoms, 576 k-points, bands at 682 k-points): 9 s on 16 vCPUs (AMD EPYC).", "BoltzTraP2, band interpolation and Boltzmann transport, 2 runs (3 atoms): 7 s (4 bands, 267 irreducible k-points) and 9 s (5 bands, 682 irreducible k-points) on 4 vCPUs (AMD EPYC).", "Together these used 5.6 vCPU-minutes."]}}